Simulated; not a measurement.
{"formula": "V3NiP4", "space_group": "Pm", "property": "electric field gradients and quadrupole couplings", "method": {"name": "r²SCAN", "program": "our DFT code", "known_error": "In our tests on 74 crystals, none a known magnet or with a U, 83 quadrupole couplings lay typically 10% from the measured ones, but small ones can be far off, and in four salts with nearly degenerate d orbitals Fe's Mössbauer splittings were mostly 1.6 to 3 times too large."}, "notes": ["The gradients are for atoms at rest. Vzz is the tensor's principal value of largest size. A coupling is the size of eQVzz/h, for the isotope's tabulated quadrupole moment Q (Stone, IAEA, INDC(NDS)-0833, 2021). A site's number counts its element's sites in the structure's order.", "The gradient at Ni is less sure than the known error says. In our repeats of gradients over 0.3 × 10²¹ V/m² that passed our other checks, our DFT code's and VASP's sizes differed by over a quarter at 17 of 48 sites of Ni and 12 of 44 of Ir, against 4% of all others.", "At Ni, P1, P2, P3 and P4, a coarser mesh of k-points may change the gradient by up to a quarter, or by 0.04 × 10²¹ V/m² where it is small.", "The gradients are those of the magnetic state, whose order, uneven filling of the orbitals or slight distortion can give a site a gradient or an asymmetry that the structure's symmetry forbids. Where it makes a site's atoms differ, the largest is given. An NQR line leaves out the hyperfine field of that order, which would split it.", "The remaining notes are on the crystal's structure and ground state.", "r²SCAN can give a metal moments that are too large, or that the real one lacks, and can choose the wrong order."], "caution": "Some of these results are doubtful; see the notes after them.", "values": {"sites": {"V1": {"Vzz_1e21_V_per_m2": -3.76, "asymmetry": 0.55, "Vzz_axis": "along a", "isotope": "51V", "quadrupole_coupling_size_MHz": 4.72, "highest_NQR_line_MHz": 0.98}, "V2": {"Vzz_1e21_V_per_m2": -3.51, "asymmetry": 0.51, "Vzz_axis": "along a", "isotope": "51V", "quadrupole_coupling_size_MHz": 4.41, "highest_NQR_line_MHz": 0.919}, "V3": {"Vzz_1e21_V_per_m2": 3.28, "asymmetry": 0.69, "Vzz_axis": "along b", "isotope": "51V", "quadrupole_coupling_size_MHz": 4.13, "highest_NQR_line_MHz": 0.839}, "Ni": {"Vzz_1e21_V_per_m2": -1.71, "asymmetry": 0.74, "isotope": "61Ni", "quadrupole_coupling_size_MHz": 6.69, "highest_NQR_line_MHz": 3.64}, "P1": {"Vzz_1e21_V_per_m2": -7.2, "asymmetry": 0.62}, "P2": {"Vzz_1e21_V_per_m2": -2.44, "asymmetry": 0.3}, "P3": {"Vzz_1e21_V_per_m2": 6.2, "asymmetry": 0.93}, "P4": {"Vzz_1e21_V_per_m2": -2.36, "asymmetry": 0.86}}}, "structure": {"cell": {"a": 5.363, "b": 3.239, "c": 6.098, "beta": 90.35}, "sites": [["V", "1a", 0, 0, 0], ["V", "1a", 0.4953, 0, 0.0854], ["V", "1b", 0.5055, 0.5, 0.4831], ["Ni", "1b", 0.0008, 0.5, 0.5884], ["P", "1a", 0.2913, 0, 0.7057], ["P", "1a", 0.8116, 0, 0.3611], ["P", "1b", 0.1948, 0.5, 0.2212], ["P", "1b", 0.6947, 0.5, 0.8546]], "relaxed_in": "r²SCAN", "starting_structure": "a guess, made by putting other elements into another crystal's structure, and relaxing or resizing it with learned potentials"}, "ground_state": {"method": "r²SCAN", "program": "our DFT code", "energy_above_hull_meV_per_atom": 64, "magnetic_order": "ferrimagnetic"}, "notes_on_the_results": {"notes": ["By Löwdin's projections, V1's d orbitals hold 4.04 electrons, and dxy + dx²−y² − (dxz + dyz)/2 − dz² is −0.03, with z along the axis of Vzz; V2's d orbitals hold 4.04 electrons, and dxy + dx²−y² − (dxz + dyz)/2 − dz² is −0.07, with z along the axis of Vzz; V3's d orbitals hold 4.07 electrons, and dxy + dx²−y² − (dxz + dyz)/2 − dz² is +0.11, with z along the axis of Vzz. These counts move charge from anions to cations, so they compare only between sites with like neighbours, and to about 0.03 electron. A positive imbalance makes Vzz more positive, but uneven p orbitals, which aren't counted, often outweigh it.", "Where the asymmetry is near 1, Vzz's sign and axis say little."]}, "run_times": {"this_property": ["Our DFT code, r²SCAN single point with electric field gradients, 2 runs (8 atoms, spin-polarised): 1.9 min (1,680 k-points) and 3.7 min (3,564 k-points) on 16 vCPUs (AMD EPYC).", "Our DFT code, r²SCAN single point (8 atoms, 792 k-points, spin-polarised): 79 s on 16 vCPUs (AMD EPYC).", "Together these used 1.9 vCPU-hours."]}}